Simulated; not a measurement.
{"formula": "AgBi3Te5", "space_group": "C2/m", "property": "point defect", "of": {"defect": "Te vacancy", "site": ["Te", "4i", 0.3369, 0, 0.7592]}, "method": {"name": "HSE06 supercell at one k-point, with the atoms held where r²SCAN+rVV10 left them after a search in PBEsol, and corrected for its size", "program": "VASP 6.6.1, with our DFT code for the band gap and the permittivities, our DFT code for the step to the valence-band top, and pydefect 0.10.1 for the correction", "known_error": "Seven anion vacancies' levels were 0.5 eV from measured ones on average. Any check of this hybrid's levels against measurement, here or in the notes, used r²SCAN's step from the supercell's highest filled level to the valence-band top. None was repeated with the hybrid's own step, which is used here. That step is calculated in our DFT code, and is taken to be the same in VASP."}, "notes": ["The remaining notes are on the crystal's structure and ground state.", "The ground state's band edges weren't searched for again with spin–orbit coupling, so its gap with that may be too wide. The ground state's two gaps alone don't show whether spin–orbit coupling has inverted the bands.", "r²SCAN+rVV10 puts Cu's and Ag's filled d levels too high, so such a compound's gap is typically 0.6 to 1.1 eV too narrow, and can close.", "With spin–orbit coupling a gap in r²SCAN+rVV10 is usually too narrow, unless the bands are inverted, so it needn't be nearer the real one than the gap without."], "caution": "Some of these results are doubtful; see the notes after them.", "values": {"host_band_gap_eV": 0.6, "stable_charges": [2, 0], "further_charges_may_be_stable": true, "transition_levels": [{"charges": "+2/0", "above_valence_band_eV": 0.17, "below_conduction_band_eV": 0.43}]}, "structure": {"cell": {"a": 14.661, "b": 4.412, "c": 18.42, "beta": 94.15}, "sites": [["Ag", "2a", 0, 0, 0], ["Ag", "2d", 0, 0.5, 0.5], ["Bi", "4i", 0.0295, 0, 0.2862], ["Bi", "4i", 0.2424, 0, 0.6069], ["Bi", "4i", 0.2809, 0, 0.1058], ["Te", "4i", 0.0707, 0, 0.8623], ["Te", "4i", 0.1328, 0, 0.4476], ["Te", "4i", 0.3369, 0, 0.7592], ["Te", "4i", 0.357, 0, 0.9627], ["Te", "4i", 0.4084, 0, 0.3596]], "relaxed_in": "r²SCAN+rVV10", "starting_structure": "a guess, made by putting other elements into another crystal's structure, and relaxing or resizing it with learned potentials"}, "ground_state": {"method": "r²SCAN+rVV10", "program": "our DFT code", "energy_above_hull_meV_per_atom": 25, "magnetic_order": "none"}, "notes_on_the_results": {"notes": ["Charges from +2 to 0 were calculated, in a supercell of 54 atoms whose images lie 9.9 Å apart. There, at one mean-value k-point, away from Γ, VASP relaxed nine defect structures with PBEsol, and then, with r²SCAN+rVV10, the best at each charge that the defect held. A relaxation stops, often at its first step in the second functional, once it is predicted to gain under 4 meV more in the first or 8 meV in the second, and that gain is counted. One that runs out of steps may have up to 50 meV left. The size correction (after Kumagai and Oba) uses a static permittivity taken as 40 to 172 by axis. In our DFT code's perturbation theory with r²SCAN a polar vibration is too near zero in frequency to fix the permittivity, and that vibration is taken as real and very soft. That functional gives this crystal a direct gap of only 0.48 eV, so the permittivity is a rough one, from a coarse k-mesh that avoids the points of high symmetry. Of three sites it is on the one that is lowest at a charge of +2, by 0.32 and 0.40 eV in PBEsol. Its other charges were started only there, and on another site its levels may differ. Of the five sites that Te has, only three were calculated.", "VASP then ran HSE06 on three of the defect's structures and on the perfect cell, with the atoms held. Those are the states that were stable in r²SCAN or might become so, and the hybrid hasn't tested any other charge. The valence-band top is the perfect cell's highest level, moved by HSE06's own step from its k-point to the true top, and the gap of 0.6 eV is HSE06's by our DFT code. These values leave out spin–orbit coupling, which narrows the ground state's gap by 0.34 eV. The step from the perfect cell's highest filled level to the valence-band top is 0.45 eV, by two HSE06 runs in our DFT code on r²SCAN+rVV10's structures: the perfect supercell at its one k-point, and the crystal's own cell on a k-mesh. Having only one k-point shifts that level, usually downwards through the exact exchange, and counting the step from it cancels that error.", "As the Fermi level rises through the gap, the defect's charge goes from +2 to 0. (+2/0) lies 0.17 eV above the valence-band top and 0.43 eV below the conduction-band bottom. It takes more than one electron at once (negative U), and there the charge +1 lies 0.29 eV higher. No negative state was found to be stable in the gap.", "Counting from the valence-band top, the study from r²SCAN+rVV10's energies, in the same gap, has (+2/0) at 0.15 eV.", "At a charge of +2, its 3 nearest Bi (at first 3.04 to 3.10 Å away) move about 0.15 Å outwards. At a charge of 0, its 3 nearest Bi (at first 3.04 to 3.10 Å away) move by up to 0.8 Å inwards.", "No run was made at a negative charge, since the search stops where PBEsol shows no level of the defect's own for more electrons, so such a state isn't ruled out. That near the valence-band top, and at so high a charge, (+2/0) may not lie in the gap at all, given the error of the correction for the cell's size. Not every starting structure settled in the search for a distortion that traps an electron at a charge of +2, so a lower state at a charge of +1 may have been missed."]}, "run_times": {"this_property": ["Our DFT code, r²SCAN single point (18 atoms, 15 k-points): 10 s on 4 vCPUs (AMD EPYC).", "Our DFT code, r²SCAN single point (18 atoms, 80 k-points): 12 s on 16 vCPUs (AMD EPYC).", "Our DFT code, r²SCAN single point with band energies, 5 runs (18 atoms, 48 k-points): from 12 s (bands at 11 k-points) to 21 s (bands at 60 k-points) on 16 vCPUs (AMD EPYC), summing to 73 s.", "Our DFT code, r²SCAN single point with band energies (18 atoms, 40 k-points, bands at 4 k-points): 24 s on 4 vCPUs (AMD EPYC).", "Our DFT code, HSE06 single point with band energies (18 atoms, 24 k-points, bands at 4 k-points): 4.2 min on 32 vCPUs (AMD EPYC).", "Our DFT code, HSE06 single point (18 atoms, 24 k-points): 3.0 min on 32 vCPUs (AMD EPYC).", "Our DFT code, r²SCAN DFPT permittivity and Born charges with their ground state (18 atoms, 15 k-points): 5.8 min on 16 vCPUs (AMD EPYC).", "Our DFT code, r²SCAN DFPT Γ-point phonons with their ground state (18 atoms, 15 k-points): 33 min on 16 vCPUs (AMD EPYC).", "pydefect, finite-size charge corrections, 10 runs: 2 to 4 s each on 4 vCPUs, summing to 28 s.", "Our DFT code, HSE06 single point of the perfect supercell for the step to the valence-band top (54 atoms, 1 k-point): 68 s on 16 vCPUs (Intel Xeon).", "Our DFT code, HSE06 single point with band edges for the step to the valence-band top (18 atoms, 48 k-points): 3.0 min on 16 vCPUs (Intel Xeon).", "Its runs, timed or not, include those on the perfect crystal, and the semilocal search for the defect's structures."]}}